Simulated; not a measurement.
{"formula": "Y3Co4Ge4", "space_group": "Immm", "property": "magnetic ground state among collinear orders", "method": {"name": "r²SCAN", "program": "dft", "known_error": "On metals of V to Ni other than oxides and halides in our tests, it told rightly whether a magnet has a net moment or is an antiferromagnet in 82 of 96, made strong magnets' net moments 14% too large on average, and gave moments to 13 of 22 that have no magnetic order. Its competing phases and elements may have used any of our builds. Put on one zero, their energies agreed within 0.13 meV per atom in nine of ten, but about one magnetic run in fifty ended in another state."}, "notes": ["The moments are spins alone, and a site's is that within a sphere whose radius is about 0.4 of its atom's shortest bond.", "A label such as Y2 counts that element's sites, in the structure's order.", "r²SCAN puts the magnetic metals Cr, Fe and Co too low in energy beside many of their compounds, so one that has been made can seem unstable, most of all where that element is among its competing phases.", "Plain r²SCAN's moments in the antiferromagnetic metals that we tested were about right where the measured ones are large, but 1 to 2 μB too high where those are about 2 μB or less. Plain r²SCAN also gives moments, small or large, to many metals that have no magnetic order."], "caution": "Some of these results are doubtful; see the notes after them.", "values": {"magnetic_order": "antiferromagnetic", "kind_of_order_is_decided_in_this_method": true, "net_moment_μB_per_formula_unit": 0.0, "site_moments_μB": {"Y2": [0.03, -0.03], "Co": [1.6, -1.6]}, "list_of_orders": [{"order": "the ground state's order (spins opposed in none of the Co–Co pairs at 2.33 Å, half at 3.12 Å, all at 4.26 Å and none at 4.68 Å)", "energy_meV_per_magnetic_atom": -40}, {"order": "spins opposed in none of the Co–Co pairs at 2.33 Å, half at 3.12 Å, all at 4.26 Å and all at 4.68 Å", "energy_meV_per_magnetic_atom": -39}, {"order": "spins opposed in none of the Co–Co pairs at 2.33 Å, half at 3.12 Å, none at 4.26 Å and all at 4.68 Å", "energy_meV_per_magnetic_atom": -30}, {"order": "spins opposed in none of the Co–Co pairs at 2.33 Å, half at 3.12 Å, none at 4.26 Å and none at 4.68 Å", "energy_meV_per_magnetic_atom": -27}, {"order": "parallel spins", "energy_meV_per_magnetic_atom": 0}, {"order": "spins opposed in all of the Co–Co pairs at 2.33 Å, none at 3.12 Å, all at 4.26 Å and none at 4.68 Å (1.0 to 1.5 μB on Co)", "energy_meV_per_magnetic_atom": 132}]}, "structure": {"cell": {"a": 4.149, "b": 6.665, "c": 13.596}, "sites": [["Y", "2a", 0, 0, 0], ["Y", "4j", 0.5, 0, 0.372], ["Co", "8l", 0, 0.3213, 0.326], ["Ge", "4h", 0, 0.1922, 0.5], ["Ge", "4i", 0, 0, 0.2209]], "relaxed_in": "r²SCAN", "starting_structure": "a calculated one from the Alexandria database"}, "ground_state": {"method": "r²SCAN", "program": "dft", "energy_above_hull_meV_per_atom": 27}, "notes_on_the_results": {"notes": ["By their coarse meshes of k-points, the list's energies can be several meV off.", "Spins are parallel out to 2.38 Å, and opposed in half of the Co–Co pairs at 3.08 Å and in all at 4.15 Å. The spins form (110) layers 1.3 to 2.3 Å apart, two up and two down.", "This is the lowest state found from 18 collinear starts. The list's distances and energies, per Co, are from rougher runs with fewer k-points, on the structure relaxed from parallel spins. With the two compared states relaxed and with the full k-points, this state lies 48 meV per Co below parallel spins. The list leaves out further states, from +9.7 up.", "In its magnetic order, a distortion shifts atoms by up to 0.01 Å, which is averaged out in the structure that is given."]}}